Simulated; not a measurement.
{"formula": "PbSiO3", "space_group": "P2/c", "property": "relaxed structure and ground state", "method": {"name": "optB88-vdW", "program": "VASP 6.6.1", "in_general": "The crystal is relaxed with density functional theory in VASP, a plane-wave PAW code, using optB88-vdW, a nonlocal van der Waals functional, with spin. DFT starts from a learned potential's guess (PET-MAD or PET-OMat) where that lies near the starting structure, and from the starting structure too where the guess goes far. A few collinear magnetic orders are tried wherever a moment survives, and the relaxation keeps the starting symmetry unless such an order lowers it. All this is at 0 K, for perfectly ordered crystals, without zero-point energy, spin–orbit coupling or a Hubbard U. VASP gives the energies, forces and stresses, and our own optimiser moves the atoms and the cell, with the stress corrected for the finite cutoff.", "caveats": ["Spin–orbit coupling, which is left out, may narrow this gap. In our tests on 186 insulators with lead, pooled over methods from PBE and r²SCAN to hybrids and G₀W₀, it took 0.3 eV off the gap in the median, and up to 1.4."]}, "values": {"volume_Å3_per_atom": 15.07, "density_g_per_cm3": 6.24, "formation_energy_eV_per_atom": -2.34, "band_gap_eV": 3.07, "least_direct_gap_eV": 3.11, "magnetic_order": "none"}, "structure": {"cell": {"a": 11.243, "b": 7.075, "c": 13.054, "beta": 119.43}, "sites": [["Pb", "4g", 0.1282, 0.4331, 0.1737], ["Pb", "4g", 0.1949, 0.1975, 0.9021], ["Pb", "4g", 0.4408, 0.1158, 0.3506], ["Si", "4g", 0.1376, 0.0931, 0.6104], ["Si", "4g", 0.2489, 0.3185, 0.4647], ["Si", "4g", 0.4641, 0.3743, 0.8465], ["O", "2a", 0, 0, 0], ["O", "2f", 0.5, 0.7289, 0.25], ["O", "4g", 0.0952, 0.2115, 0.696], ["O", "4g", 0.1378, 0.4503, 0.3572], ["O", "4g", 0.1836, 0.266, 0.5505], ["O", "4g", 0.2456, 0.0773, 0.1691], ["O", "4g", 0.2849, 0.1267, 0.4175], ["O", "4g", 0.3643, 0.4449, 0.2896], ["O", "4g", 0.3862, 0.4488, 0.5446], ["O", "4g", 0.4017, 0.2109, 0.8945]], "relaxed_in": "optB88-vdW", "starting_structure": "a measured one from the Crystallography Open Database", "before_relaxation": {"space_group": "P2/c", "cell": {"a": 11.23, "b": 7.08, "c": 12.951, "beta": 119.57}, "sites": [["Pb", "4g", 0.1292, 0.4333, 0.1739], ["Pb", "4g", 0.199, 0.1959, 0.9001], ["Pb", "4g", 0.4373, 0.1143, 0.3469], ["Si", "4g", 0.1378, 0.093, 0.6086], ["Si", "4g", 0.2494, 0.3176, 0.4616], ["Si", "4g", 0.4641, 0.3746, 0.8461], ["O", "2a", 0, 0, 0], ["O", "2f", 0.5, 0.7249, 0.25], ["O", "4g", 0.1005, 0.2065, 0.6964], ["O", "4g", 0.1399, 0.4503, 0.3538], ["O", "4g", 0.1842, 0.2542, 0.5424], ["O", "4g", 0.2501, 0.0735, 0.171], ["O", "4g", 0.289, 0.1272, 0.4159], ["O", "4g", 0.3626, 0.4442, 0.2868], ["O", "4g", 0.3838, 0.4403, 0.5419], ["O", "4g", 0.3999, 0.2125, 0.8929]]}}, "measured": ["Measured at an unlisted temperature: a = 11.230 Å, b = 7.080 Å, c = 12.951 Å and β = 119.57° (Boucher and Peacor, Zeitschrift für Kristallographie 126, 98, 1968; COD 9008141). The relaxed volume is 1.0% larger. In the measured cell, the relaxed fractional coordinates put every atom within 0.14 Å of its measured place."], "notes_on_the_results": {"notes": ["Relaxed PbSiO₃: space group P2/c, 60 atoms in the primitive cell, 15.07 Å³ per atom, 6.24 g/cm³", "Neighbours: Pb1 has 6 O at 2.32 to 2.91 Å [2 more O at 3.49 to 3.52 Å]. Pb2 has 5 O at 2.35 to 2.86 Å [1 more O at 3.23 Å]. Pb3 has 5 O (4 at 2.31 to 2.47 and 1 at 2.98 Å) [1 more O at 3.24 Å]. Si1, Si2 and Si3 have 4 O at 1.61 to 1.67 Å [SiO₄ tetrahedron, angles 102 to 117°]. O1 has 2 Si at 1.65 Å (180° apart). O2 and O9 have 2 Si at 1.65 to 1.67 Å (127 to 128° apart). O3 and O4 have 1 Si at 1.64 Å and 3 Pb at 2.35 to 2.86 Å. O5 has 2 Si at 1.66 and 1.67 Å (146° apart) and 1 Pb at 2.91 Å. O6 has 1 Si at 1.61 Å and 2 Pb at 2.32 and 2.86 Å. O7 and O8 have 1 Si at 1.62 Å and 2 Pb at 2.31 to 2.47 Å. O10 has 1 Si at 1.63 Å and 3 Pb (1 at 2.38, 1 at 2.47 and 1 at 2.98 Å). The shortest Si–Si distance is 2.97 Å, Pb–Si 3.44 Å and Pb–Pb 3.48 Å.", "Formation energy: −2.340 eV per atom, from fcc Pb (space group Fm-3m), Si (space group Fd-3m) and O₂ molecules.", "Magnetism: no moments survive from a start with parallel spins.", "Band gap (optB88-vdW): 3.07 eV, indirect, from a point near k = (0.03, 0.5, −0.45) to the zone-boundary point k = (0, 0.5, 0). At their nearest, the two edges' k-points lie 0.24 Å⁻¹ apart. The least direct gap is 3.11 eV, at a point near k = (0.02, 0.5, −0.14). Spin–orbit coupling, which is left out, may narrow this gap. In our tests on 186 insulators with lead, pooled over methods from PBE and r²SCAN to hybrids and G₀W₀, it took 0.3 eV off the gap in the median, and up to 1.4. Here k is in the reciprocal axes of the conventional cell."]}, "run_times": {"this_calculation": ["The learned potential PET-MAD, first guess at the structure, which DFT may not use (60 atoms): 14 s on 4 vCPUs (Intel Xeon).", "VASP, optB88-vdW single point, 2 runs (60 atoms): 11 min (24 k-points) and 11 min (9 k-points, spin-polarised, light settings) on 32 vCPUs.", "The learned potential PET-OMat, finite-difference Hessian to precondition DFT's relaxation (60 atoms): 21 s on 4 vCPUs (AMD EPYC).", "VASP, optB88-vdW relaxation (60 atoms, 9 k-points, 4 steps): 16 min on 32 vCPUs (Intel Xeon).", "VASP, optB88-vdW single point with band energies (60 atoms, 12 k-points, bands at 133 k-points): 77 min on 32 vCPUs (Intel Xeon).", "Together these used 62 vCPU-hours."]}}